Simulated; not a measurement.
{"material": "CaCu4In", "space_group": "F-43m (216)", "method": "Plane-wave PAW DFT in our DFT code, on a perfect, fully ordered crystal, which may really be disordered, or stable only at another pressure or temperature. The main method, r²SCAN, relaxed it at 0 K within its space group, and searched its primitive cell for a lower electronic or magnetic state. Its Fermi surface is in r²SCAN, PBEsol, LAK (the meta-GGA of Lebeda, Aschebrock and Kümmel), HSE06 and r²SCAN with spin–orbit coupling, all from that structure and any moments, with no further search. Spin–orbit coupling is left out unless it's named. The interpolated bands were cut into sheets at a row of energies, for a thermal mean at 295 K, and Chambers's formula was summed over the electrons' semiclassical orbits on them, without magnetic breakdown. Except in any section on phonons, the scattering isn't calculated. Every state is assumed to have either the same mean free path λ or the same relaxation time, whose size then cancels from the weak-field Hall coefficient. In r²SCAN with spin–orbit coupling the sheets are the program's coarser ones, since the run with the usual ones failed. The Hall tensors for assumed scattering in r²SCAN with spin–orbit coupling, at 295 K, and any bands' parts of them, come instead from further runs, in which our own code summed the weak-field limit of Chambers's formula over the sheets' triangles, with no orbits. Those sheets were cut at the usual accuracy.", "definitions": "The Hall tensor R is that of E = (R B) × J, and is negative for electrons. Its mean is a third of its trace. The Hall density is 1/|eR|, from that mean, and counts the carriers only for a single round pocket. ρλ is the resistivity times an equal path, and its mean is that of the mean conductivity. The Hall mobility is the size of the mean R over the mean resistivity, so in an anisotropic metal it mixes directions. It's left out where the anisotropy is extreme, or puts it above the mobility for every choice of axes. The ballistic conductance is per area of the named plane. x lies along a, y in the plane of a and b, and z at right angles to both.", "tests": "Our tests, as shares of a Hall tensor's largest component (or of 0.5e-10 m³/C, if that is more), for assumed scattering: in the main method, finer meshes and sheets moved about 4,000 metals' tensors at 0 K by a median 0.3%, about one in 100 by over 10%, and the worst by 56%. Our own sum over the triangles stands in for the orbits where the usual sheets failed, where ρλ differs over tenfold between directions, or where the tensors at 0 and 295 K lie very far apart. In PBEsol, VASP with BoltzTraP2 repeated 131 cells of up to 8 atoms within a median 2.5% for equal paths and 5% for equal times, though a tenth were over about 20% off, and the worst 73%. The finer settings moved the mean transverse magnetoresistance at 100 T nm by a median 0.3% of itself and up to 20%, where it's over 0.001%. HSE06's k-mesh is twice as coarse as the others', and neither it nor the phonons' meshes were tested.", "lab_check": "Our Hall coefficients missed their lab check, which was fixed beforehand for equal paths. In 15 nonmagnetic compounds at room temperature, two of them silicides and none an aluminide, the main method's differed from the measured ones by a median 59%, with one sign wrong, and 5 of 14 elements' signs were wrong too. For equal times the compounds' differed by 57%, with no sign wrong. With the phonons' own scattering they differed by 39%, with no sign wrong, in the 14 that gave a value. Most of the measurements are of films or were read off figures, and three doubtful ones were left out. Other studies of three of our worst misses, which we looked for only afterwards, differ from those used by up to tenfold and lie nearer to ours, so these figures may overstate our errors up to twofold.", "series": ["Crystals in F-43m with 4 Cu, 1 In and 1 X in the primitive cell: Hall coefficients"], "doubts": ["Some of these results are doubtful; see the notes after them."], "with_the_phonons'_scattering": "Its phonons weren't calculated, so its stability is unchecked too.", "Hall_coefficient_at_295_K_for_assumed_scattering_1e-10_m3_C": {"r²SCAN": {"equal_mean_free_paths": 0.052, "equal_relaxation_times": -0.082}, "PBEsol": {"equal_mean_free_paths": -0.015, "equal_relaxation_times": -0.199}, "LAK": {"equal_mean_free_paths": 0.231, "equal_relaxation_times": 0.061}, "HSE06": {"equal_mean_free_paths": -1.1, "equal_relaxation_times": -0.625}, "r²SCAN with spin–orbit coupling": {"equal_mean_free_paths": -0.023, "equal_relaxation_times": -0.095}}, "its_mean_for_equal_paths": {"sign": "The methods disagree on its sign.", "range_across_methods_1e-10_m3_C": 1.33, "as_percent_of_their_mean_size": 470.0, "equal_times_give_the_opposite_sign_in": ["r²SCAN"]}, "from_that_mean": {"LAK": {"sign": "as of holes", "Hall_density_1e22_per_cm3": 27.0, "Hall_density_per_atom": 4.18, "Hall_mobility_for_each_nm_of_path_cm2_V_s": 0.193}, "HSE06": {"sign": "as of electrons", "Hall_density_1e22_per_cm3": 5.69, "Hall_density_per_atom": 0.88, "Hall_mobility_for_each_nm_of_path_cm2_V_s": 0.963}}, "by_band_in_r²SCAN_for_equal_paths": {"about": "The bands near the Fermi level, upwards in energy, but for those with next to no part. Two that a screw axis sticks together on a face of the zone count as one.", "bands": [{"percent_of_the_conductivity": 100.0, "part_of_the_mean_Hall_coefficient_1e-10_m3_C": 0.051}]}, "magnetoresistance": {"about": "The rise of the resistivity in a field, in % and to no finer than 0.001, for equal paths. It depends only on the field times the path. A mean is over fields and currents along x, y and z. These values have no lab check.", "transverse_mean": {"r²SCAN": {"100 T nm": 1.1, "1000 T nm": 31.0}, "PBEsol": {"100 T nm": 1.1, "1000 T nm": 31.0}, "LAK": {"100 T nm": 1.0, "1000 T nm": 29.0}, "HSE06": {"100 T nm": 1.0, "1000 T nm": 35.0}, "r²SCAN with spin–orbit coupling": {"100 T nm": 1.0, "1000 T nm": 31.0}}, "longitudinal_mean": {"r²SCAN": {"100 T nm": 0.57, "1000 T nm": 13.0}, "PBEsol": {"100 T nm": 0.58, "1000 T nm": 13.0}, "LAK": {"100 T nm": 0.51, "1000 T nm": 11.0}, "HSE06": {"100 T nm": 0.66, "1000 T nm": 18.0}, "r²SCAN with spin–orbit coupling": {"100 T nm": 0.57, "1000 T nm": 13.0}}}, "Fermi_surface": {"r²SCAN": {"rho_lambda_1e-16_ohm_m2": 11.8, "mean_speed_1e5_m_s": 6.27, "ballistic_conductance_1e15_S_m2": {"(001)": 0.601, "(110)": 0.653, "(111)": 0.647}}, "PBEsol": {"rho_lambda_1e-16_ohm_m2": 11.7, "mean_speed_1e5_m_s": 6.05, "ballistic_conductance_1e15_S_m2": {"(001)": 0.61, "(110)": 0.661, "(111)": 0.652}}, "LAK": {"rho_lambda_1e-16_ohm_m2": 12.0, "mean_speed_1e5_m_s": 6.14, "ballistic_conductance_1e15_S_m2": {"(001)": 0.591, "(110)": 0.645, "(111)": 0.638}}, "HSE06": {"rho_lambda_1e-16_ohm_m2": 11.4, "mean_speed_1e5_m_s": 7.39, "ballistic_conductance_1e15_S_m2": {"(001)": 0.627, "(110)": 0.678, "(111)": 0.672}}, "r²SCAN with spin–orbit coupling": {"rho_lambda_1e-16_ohm_m2": 11.9, "mean_speed_1e5_m_s": 6.2, "ballistic_conductance_1e15_S_m2": {"(001)": 0.598, "(110)": 0.65, "(111)": 0.644}}}, "at_0_K": {"Hall_coefficient_1e-10_m3_C": {"r²SCAN": {"equal_mean_free_paths": 0.418, "equal_relaxation_times": 0.048}}, "largest_change_of_a_component_with_finer_meshes_and_sheets_in_r²SCAN": {"equal_mean_free_paths": {"1e-10_m3_C": 0.0, "percent_of_the_largest_component": 0.0}, "equal_relaxation_times": {"1e-10_m3_C": 0.002, "percent_of_the_largest_component": 5.0}}}, "copper_calculated_likewise": {"Hall_coefficient_at_295_K_1e-10_m3_C": {"with_the_phonons'_scattering": {"r²SCAN": -0.399, "PBEsol": -0.389, "RPBE": -0.477}, "equal_mean_free_paths": {"r²SCAN": -0.357, "PBEsol": -0.358, "LAK": -0.35, "HSE06": -0.375}, "equal_relaxation_times": {"r²SCAN": -0.452, "PBEsol": -0.453, "LAK": -0.444, "HSE06": -0.472}}, "transverse_magnetoresistance_at_100_T_nm_percent": {"r²SCAN": 0.027, "PBEsol": 0.027, "LAK": 0.027, "HSE06": 0.028}}, "structure_in_r²SCAN": {"conventional_cell": {"lengths_A": [7.1863, 7.1863, 7.1863], "angles_deg": [90.0, 90.0, 90.0]}, "primitive_vectors_A": [[0.0, 3.5931, 3.5931], [3.5931, 0.0, 3.5931], [3.5931, 3.5931, 0.0]], "fractional_sites": [["Ca", 0.0, 0.0, 0.0], ["Cu", 0.6243, 0.6243, 0.6243], ["Cu", 0.6243, 0.6243, 0.1272], ["Cu", 0.6243, 0.1272, 0.6243], ["Cu", 0.1272, 0.6243, 0.6243], ["In", 0.25, 0.25, 0.25]]}, "notes_on_the_results": {"doubts": ["The mean Hall coefficient's sign depends on the scattering: r²SCAN's for equal paths is the opposite of that for equal times, and so may be wrong."]}, "run_times": ["r²SCAN relaxation of the crystal, with a search for lower electronic states, in our DFT code (6 atoms): 78 s on 32 vCPUs (Intel Xeon).", "r²SCAN Fermi sheets at 295 K, with their orbits in a magnetic field, in our DFT code (6 atoms): 158 s on 16 vCPUs (Intel Xeon).", "r²SCAN Fermi sheets at 0 K, with their orbits in a magnetic field, in our DFT code, 2 runs (6 atoms): 13 to 15 s each on 16 vCPUs (AMD EPYC 9R45, Intel Xeon).", "PBEsol Fermi sheets at 295 K, with their orbits in a magnetic field, in our DFT code (6 atoms): 68 s on 16 vCPUs (Intel Xeon).", "LAK Fermi sheets at 295 K, with their orbits in a magnetic field, in our DFT code (6 atoms): 66 s on 16 vCPUs (AMD EPYC).", "HSE06 Fermi sheets at 295 K, with their orbits in a magnetic field, in our DFT code (6 atoms): 147 s on 16 vCPUs (AMD EPYC 9755).", "r²SCAN with spin–orbit coupling Fermi sheets at 295 K, with their orbits in a magnetic field, in our DFT code, in which at least one calculation stopped for want of memory: 101 s on 16 vCPUs (AMD EPYC 9755).", "r²SCAN with spin–orbit coupling Fermi sheets at 295 K, with their orbits in a magnetic field, in our DFT code (6 atoms): 54 s on 16 vCPUs (AMD EPYC 9755).", "r²SCAN with spin–orbit coupling Fermi sheets at 295 K, for the sum over their triangles, in our DFT code (6 atoms): 326 s on 16 vCPUs (Intel Xeon)."]}